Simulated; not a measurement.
{"formula": "C10H21Br2N3", "space_group": "P2_1", "property": "effective masses", "method": {"name": "r²SCAN+rVV10 without spin–orbit coupling or phonons, as the bare bands' conductivity masses, averaged over each edge's carriers at 300 K", "program": "The DFT code and BoltzTraP2 26.3.1"}, "notes": ["A carrier's mass is the harmonic mean over directions.", "The distance to the next band is the least at one k-point, among the states within 0.1 eV of the edge.", "A density-of-states mass gives the effective density of states at 300 K, and can lie under the conductivity mass where a band isn't parabolic.", "Values are capped at 50 mₑ. A heavier mass is only rough, and the interpolation's noise can make it far too light.", "Coordinates of k are in the reciprocal axes of the conventional cell.", "The remaining notes are on the crystal's structure and ground state.", "In a crystal of molecules, the gap in r²SCAN+rVV10 was typically 35 to 45% narrower than by G₀W₀ in our tests."], "values": {"electron_mass_mₑ": 5.2, "electron_masses_by_direction_mₑ": {"along b": 3.3, "along a": 3.9, "normal to the ab plane": "over 50"}, "electron_density_of_states_mass_mₑ": 4.9, "effective_density_of_conduction_states_at_300_K_per_cm3": 2.7e+20, "conduction_bottom_at": "zone-boundary point k = (0.5, 0, −0.5)", "distance_to_the_next_conduction_band_eV": 0.0, "hole_mass_mₑ": 36, "hole_masses_by_direction_mₑ": {"at 11° from [101]": 30, "along b": 31, "at 23° from [10−1]": "over 50"}, "hole_density_of_states_mass_mₑ": 19, "effective_density_of_valence_states_at_300_K_per_cm3": 2e+21, "valence_top_at": "zone-boundary point k = (0.5, 0, 0)", "distance_to_the_next_valence_band_eV": 0.0}, "structure": {"cell": {"a": 5.843, "b": 10.949, "c": 10.898, "beta": 93.66}, "sites": [["C", "2a", 0.0262, 0, 0.391], ["C", "2a", 0.0299, 0.4597, 0.1739], ["C", "2a", 0.1075, 0.794, 0.1081], ["C", "2a", 0.1124, 0.9391, 0.9277], ["C", "2a", 0.1648, 0.112, 0.3597], ["C", "2a", 0.1545, 0.917, 0.4841], ["C", "2a", 0.1714, 0.8839, 0.2096], ["C", "2a", 0.1881, 0.3181, 0.0633], ["C", "2a", 0.203, 0.5384, 0.5618], ["C", "2a", 0.4106, 0.3757, 0.2561], ["H", "2a", 0.0135, 0.5224, 0.249], ["H", "2a", 0.0173, 0.2275, 0.863], ["H", "2a", 0.0658, 0.1688, 0.2928], ["H", "2a", 0.0511, 0.8368, 0.5035], ["H", "2a", 0.1322, 0.3533, 0.7064], ["H", "2a", 0.1337, 0.4831, 0.7862], ["H", "2a", 0.1734, 0.5879, 0.4753], ["H", "2a", 0.1894, 0.969, 0.5686], ["H", "2a", 0.2033, 0.1639, 0.444], ["H", "2a", 0.2614, 0.7443, 0.0855], ["H", "2a", 0.2644, 0.9618, 0.1753], ["H", "2a", 0.2747, 0.9802, 0.9579], ["H", "2a", 0.2863, 0.8359, 0.2759], ["H", "2a", 0.2958, 0.5984, 0.6277], ["H", "2a", 0.31, 0.4589, 0.5458], ["H", "2a", 0.306, 0.2491, 0.0346], ["H", "2a", 0.3272, 0.0883, 0.3217], ["H", "2a", 0.3188, 0.8857, 0.4536], ["H", "2a", 0.3501, 0.3528, 0.3458], ["H", "2a", 0.4749, 0.8043, 0.773], ["H", "2a", 0.4973, 0.4641, 0.2613], ["N", "2a", 0.0097, 0.8508, 0.9953], ["N", "2a", 0.03, 0.4284, 0.7267], ["N", "2a", 0.2148, 0.383, 0.1668], ["Br", "2a", 0.3485, 0.19, 0.6907], ["Br", "2a", 0.3718, 0.5903, 0.9084]], "relaxed_in": "r²SCAN+rVV10", "starting_structure": "a measured one from the Crystallography Open Database"}, "ground_state": {"method": "r²SCAN+rVV10", "program": "dft", "energy_above_hull_meV_per_atom": 123, "magnetic_order": "none"}, "notes_on_the_results": {"notes": ["Electrons, whose edge lies at the zone-boundary point k = (0.5, 0, −0.5): 3.26 mₑ along b, 3.87 along a and 140 normal to the ab plane, with a harmonic mean of 5.24. Their density-of-states mass, with all bands and valleys, is 4.85 mₑ. At the edge's own wavevector, the next band lies 0.18 eV higher. Among the states within 0.1 eV of the edge, that vertical distance falls to zero.", "The valence band comes within 0.02 eV of its top at the zone-boundary point k = (0.5, 0, −0.5) too.", "Holes, whose edge lies at the zone-boundary point k = (0.5, 0, 0): 29.9 mₑ at 11° from [101], 30.6 along b and 57 at 23° from [10−1], with a harmonic mean of 35.9. Their band comes within 0.02 eV of that edge at the zone-boundary point k = (0.5, 0, −0.5), where the gap counts as direct. Their density-of-states mass, with all bands and valleys, is 18.7 mₑ. At the edge's own wavevector, the next band lies 0.06 eV lower. Among the states within 0.1 eV of the edge, that vertical distance falls to zero."], "on_the_method": {"known_error": "We have no test on crystals of molecules or on bands as narrow as its electrons' and holes', whose masses depend strongly on the functional, and whose real carriers often hop as small polarons."}}, "run_times": {"this_property": ["r²SCAN+rVV10 single point with band energies, 6 runs (72 atoms, 16 k-points): from 11 s (bands at 1 k-point) to 2.6 min (bands at 320 k-points) on 16 vCPUs, summing to 7.5 min.", "BoltzTraP2, band interpolation and Boltzmann transport (72 atoms, 14 bands, 266 irreducible k-points): 5 s on 4 vCPUs (AMD EPYC).", "Together these used 2.0 vCPU-hours."]}}